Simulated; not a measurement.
{"series": "on hydroxylated monoclinic HfO₂(-111), with 2.3 terminal OH and 2.3 bridging OH per nm²: BL₃ binds at O–H and loses L as HL", "what_changes": "the ligand L", "about": "These values are gathered from the members' own records, and the series may have further members that aren't given here. A pair of members is compared in the methods that have both. The methods disagree on it if two put it in opposite orders, each by more than any stated margin, and it's otherwise too close to tell if one is within that margin. Signs are counted likewise. A percentage is null where the mean size is within the margin. Agreement between methods doesn't show that they're right.", "quantities": [{"quantity": "the barrier from the lowest earlier minimum on the surface to the saddle, in eV", "methods_and_checks": ["Plane-wave PAW DFT on slabs in VASP 6.6.1, with no zero-point terms. A learned potential proposed the structures, r²SCAN+rVV10 converged them, and any other method is a single point on those. This sort of step missed our check against measurements. Against 4 measured apparent activation energies, of silanes with silica's OH and of water with Al–CH₃, with zero-point terms added, r²SCAN+rVV10 was off by 0.27 eV on average (31% of their mean size), and too low in 2. On the same structures the error was 0.26 eV (30%) in HSE06-D3(BJ), 0.28 eV (33%) in rev-vdW-DF2, 0.48 eV (56%) in RPBE. Of 5 differences over 0.3 eV between those cases, r²SCAN+rVV10 had the right sign in 3, and was off by 0.45 eV (55%) on average. One reference was measured in supercritical CO₂, and one is our slope through two measured rates. No barrier of a metal precursor, or on a nitride, was checked. As a rough test of energies, one molecule's ligand exchanges in r²SCAN+rVV10 released this share of a whole cycle's measured heat, which includes the film's condensation: 72% for Al₂O₃. These checks, and any counts of repeated searches, are from calculations in our DFT code, another code. On our DFT code's structures for 81 cases, VASP's barriers and energies differed from that code's by a mean 0.016 eV in r²SCAN+rVV10 (1.4% of their mean size), by 0.009 eV or less in HSE06-D3(BJ) and RPBE (under 1%), and by 0.031 eV in rev-vdW-DF2 (3%). In the 38 quickest of 64 cases that were repeated whole, r²SCAN+rVV10's values differed by a median 0.013 eV (1%). But three of those searches ended with another path or site, and had values up to fourfold, or 1.5 eV, apart. RPBE has no dispersion term, so can put a state that dispersion binds, as it does a large adsorbed molecule, far too high. The methods' agreement is therefore also counted without it."], "members": [{"member": "Br", "note": "Only a part of the step has a saddle."}, {"member": "Cl", "note": "Its own record lists a doubt. Its largest rise ends at a product far above its lowest. Its saddle is very loose, or another motion's.", "r²SCAN+rVV10": 0.84, "HSE06-D3(BJ)": 0.86, "rev-vdW-DF2": 0.77, "RPBE": 0.54}, {"member": "H (monomer)", "note": "Its own record lists a doubt.", "r²SCAN+rVV10": 0.8, "HSE06-D3(BJ)": 0.89, "rev-vdW-DF2": 0.7, "RPBE": 0.54}], "agreement": {"margin": 0.03, "all methods but RPBE": {"on_each_member's_sign": {"agree": 2, "disagree": 0}, "on_each_pair's_order": {"agree": 0, "disagree": 0, "too_close_to_tell": 1}}, "all methods": {"on_each_member's_sign": {"agree": 2, "disagree": 0}, "on_each_pair's_order": {"agree": 0, "disagree": 0, "too_close_to_tell": 1}}, "HSE06-D3(BJ) against r²SCAN+rVV10": {"on_each_member's_sign": {"agree": 2, "disagree": 0}, "on_each_pair's_order": {"agree": 0, "disagree": 0, "too_close_to_tell": 1}, "mean_difference": 0.055, "mean_absolute_difference_as_percent_of_the_mean_size": 6.7, "mean_absolute_difference_in_changes_between_members_as_percent_of_their_mean_size": 175.0}, "rev-vdW-DF2 against r²SCAN+rVV10": {"on_each_member's_sign": {"agree": 2, "disagree": 0}, "on_each_pair's_order": {"agree": 1, "disagree": 0}, "mean_difference": -0.085, "mean_absolute_difference_as_percent_of_the_mean_size": 10.4, "mean_absolute_difference_in_changes_between_members_as_percent_of_their_mean_size": 75.0}, "RPBE against r²SCAN+rVV10": {"on_each_member's_sign": {"agree": 2, "disagree": 0}, "on_each_pair's_order": {"agree": 0, "disagree": 0, "too_close_to_tell": 1}, "mean_difference": -0.28, "mean_absolute_difference_as_percent_of_the_mean_size": 34.1, "mean_absolute_difference_in_changes_between_members_as_percent_of_their_mean_size": 100.0}}}, {"quantity": "the largest rise on the whole way from the reactants to the products, any desorption included, in eV", "methods_and_checks": ["Plane-wave PAW DFT on slabs in VASP 6.6.1, with no zero-point terms. A learned potential proposed the structures, r²SCAN+rVV10 converged them, and any other method is a single point on those. This sort of step missed our check against measurements. Against 4 measured apparent activation energies, of silanes with silica's OH and of water with Al–CH₃, with zero-point terms added, r²SCAN+rVV10 was off by 0.27 eV on average (31% of their mean size), and too low in 2. On the same structures the error was 0.26 eV (30%) in HSE06-D3(BJ), 0.28 eV (33%) in rev-vdW-DF2, 0.48 eV (56%) in RPBE. Of 5 differences over 0.3 eV between those cases, r²SCAN+rVV10 had the right sign in 3, and was off by 0.45 eV (55%) on average. One reference was measured in supercritical CO₂, and one is our slope through two measured rates. No barrier of a metal precursor, or on a nitride, was checked. As a rough test of energies, one molecule's ligand exchanges in r²SCAN+rVV10 released this share of a whole cycle's measured heat, which includes the film's condensation: 72% for Al₂O₃. These checks, and any counts of repeated searches, are from calculations in our DFT code, another code. On our DFT code's structures for 81 cases, VASP's barriers and energies differed from that code's by a mean 0.016 eV in r²SCAN+rVV10 (1.4% of their mean size), by 0.009 eV or less in HSE06-D3(BJ) and RPBE (under 1%), and by 0.031 eV in rev-vdW-DF2 (3%). In the 38 quickest of 64 cases that were repeated whole, r²SCAN+rVV10's values differed by a median 0.013 eV (1%). But three of those searches ended with another path or site, and had values up to fourfold, or 1.5 eV, apart. RPBE has no dispersion term, so can put a state that dispersion binds, as it does a large adsorbed molecule, far too high. The methods' agreement is therefore also counted without it."], "members": [{"member": "Br", "note": "Its own record lists a doubt. Its path starts with one bond already parted, for which no saddle was located. Its largest rise ends at a product far above its lowest.", "r²SCAN+rVV10": 1.69, "HSE06-D3(BJ)": 1.79, "rev-vdW-DF2": 1.53, "RPBE": 0.65}, {"member": "Cl", "note": "Its own record lists a doubt. Its largest rise ends at a product far above its lowest.", "r²SCAN+rVV10": 1.21, "HSE06-D3(BJ)": 1.26, "rev-vdW-DF2": 1.08, "RPBE": 0.54}, {"member": "H (monomer)", "note": "Its own record lists a doubt.", "r²SCAN+rVV10": 0.8, "HSE06-D3(BJ)": 0.89, "rev-vdW-DF2": 0.7, "RPBE": 0.54}], "agreement": {"margin": 0.03, "all methods but RPBE": {"on_each_member's_sign": {"agree": 3, "disagree": 0}, "on_each_pair's_order": {"agree": 3, "disagree": 0}}, "all methods": {"on_each_member's_sign": {"agree": 3, "disagree": 0}, "on_each_pair's_order": {"agree": 2, "disagree": 0, "too_close_to_tell": 1}}, "HSE06-D3(BJ) against r²SCAN+rVV10": {"on_each_member's_sign": {"agree": 3, "disagree": 0}, "on_each_pair's_order": {"agree": 3, "disagree": 0}, "mean_difference": 0.08, "mean_absolute_difference_as_percent_of_the_mean_size": 6.5, "mean_absolute_difference_in_changes_between_members_as_percent_of_their_mean_size": 5.6}, "rev-vdW-DF2 against r²SCAN+rVV10": {"on_each_member's_sign": {"agree": 3, "disagree": 0}, "on_each_pair's_order": {"agree": 3, "disagree": 0}, "mean_difference": -0.13, "mean_absolute_difference_as_percent_of_the_mean_size": 10.5, "mean_absolute_difference_in_changes_between_members_as_percent_of_their_mean_size": 6.7}, "RPBE against r²SCAN+rVV10": {"on_each_member's_sign": {"agree": 3, "disagree": 0}, "on_each_pair's_order": {"agree": 2, "disagree": 0, "too_close_to_tell": 1}, "mean_difference": -0.657, "mean_absolute_difference_as_percent_of_the_mean_size": 53.2, "mean_absolute_difference_in_changes_between_members_as_percent_of_their_mean_size": 87.6}}}, {"quantity": "the saddle's energy from the gas, in eV", "methods_and_checks": ["Plane-wave PAW DFT on slabs in VASP 6.6.1, with no zero-point terms. A learned potential proposed the structures, r²SCAN+rVV10 converged them, and any other method is a single point on those. This sort of step missed our check against measurements. Against 4 measured apparent activation energies, of silanes with silica's OH and of water with Al–CH₃, with zero-point terms added, r²SCAN+rVV10 was off by 0.27 eV on average (31% of their mean size), and too low in 2. On the same structures the error was 0.26 eV (30%) in HSE06-D3(BJ), 0.28 eV (33%) in rev-vdW-DF2, 0.48 eV (56%) in RPBE. Of 5 differences over 0.3 eV between those cases, r²SCAN+rVV10 had the right sign in 3, and was off by 0.45 eV (55%) on average. One reference was measured in supercritical CO₂, and one is our slope through two measured rates. No barrier of a metal precursor, or on a nitride, was checked. As a rough test of energies, one molecule's ligand exchanges in r²SCAN+rVV10 released this share of a whole cycle's measured heat, which includes the film's condensation: 72% for Al₂O₃. These checks, and any counts of repeated searches, are from calculations in our DFT code, another code. On our DFT code's structures for 81 cases, VASP's barriers and energies differed from that code's by a mean 0.016 eV in r²SCAN+rVV10 (1.4% of their mean size), by 0.009 eV or less in HSE06-D3(BJ) and RPBE (under 1%), and by 0.031 eV in rev-vdW-DF2 (3%). In the 38 quickest of 64 cases that were repeated whole, r²SCAN+rVV10's values differed by a median 0.013 eV (1%). But three of those searches ended with another path or site, and had values up to fourfold, or 1.5 eV, apart. RPBE has no dispersion term, so can put a state that dispersion binds, as it does a large adsorbed molecule, far too high. The methods' agreement is therefore also counted without it."], "members": [{"member": "Br", "note": "Only a part of the step has a saddle."}, {"member": "Cl", "note": "Its own record lists a doubt. Its largest rise ends at a product far above its lowest. Its saddle is very loose, or another motion's.", "r²SCAN+rVV10": -1.53, "HSE06-D3(BJ)": -1.63, "rev-vdW-DF2": -1.34, "RPBE": -0.3}, {"member": "H (monomer)", "note": "Its own record lists a doubt.", "r²SCAN+rVV10": -1.23, "HSE06-D3(BJ)": -1.22, "rev-vdW-DF2": -1.18, "RPBE": -0.69}], "agreement": {"margin": 0.03, "all methods but RPBE": {"on_each_member's_sign": {"agree": 2, "disagree": 0}, "on_each_pair's_order": {"agree": 1, "disagree": 0}}, "all methods": {"on_each_member's_sign": {"agree": 2, "disagree": 0}, "on_each_pair's_order": {"agree": 0, "disagree": 1}}, "HSE06-D3(BJ) against r²SCAN+rVV10": {"on_each_member's_sign": {"agree": 2, "disagree": 0}, "on_each_pair's_order": {"agree": 1, "disagree": 0}, "mean_difference": -0.045, "mean_absolute_difference_as_percent_of_the_mean_size": 4.0, "mean_absolute_difference_in_changes_between_members_as_percent_of_their_mean_size": 36.7}, "rev-vdW-DF2 against r²SCAN+rVV10": {"on_each_member's_sign": {"agree": 2, "disagree": 0}, "on_each_pair's_order": {"agree": 1, "disagree": 0}, "mean_difference": 0.12, "mean_absolute_difference_as_percent_of_the_mean_size": 8.7, "mean_absolute_difference_in_changes_between_members_as_percent_of_their_mean_size": 46.7}, "RPBE against r²SCAN+rVV10": {"on_each_member's_sign": {"agree": 2, "disagree": 0}, "on_each_pair's_order": {"agree": 0, "disagree": 1}, "mean_difference": 0.885, "mean_absolute_difference_as_percent_of_the_mean_size": 64.1, "mean_absolute_difference_in_changes_between_members_as_percent_of_their_mean_size": 230.0}}}, {"quantity": "the reaction energy, in eV", "methods_and_checks": ["Plane-wave PAW DFT on slabs in VASP 6.6.1, with no zero-point terms. A learned potential proposed the structures, r²SCAN+rVV10 converged them, and any other method is a single point on those. This sort of step missed our check against measurements. Against 4 measured apparent activation energies, of silanes with silica's OH and of water with Al–CH₃, with zero-point terms added, r²SCAN+rVV10 was off by 0.27 eV on average (31% of their mean size), and too low in 2. On the same structures the error was 0.26 eV (30%) in HSE06-D3(BJ), 0.28 eV (33%) in rev-vdW-DF2, 0.48 eV (56%) in RPBE. Of 5 differences over 0.3 eV between those cases, r²SCAN+rVV10 had the right sign in 3, and was off by 0.45 eV (55%) on average. One reference was measured in supercritical CO₂, and one is our slope through two measured rates. No barrier of a metal precursor, or on a nitride, was checked. As a rough test of energies, one molecule's ligand exchanges in r²SCAN+rVV10 released this share of a whole cycle's measured heat, which includes the film's condensation: 72% for Al₂O₃. These checks, and any counts of repeated searches, are from calculations in our DFT code, another code. On our DFT code's structures for 81 cases, VASP's barriers and energies differed from that code's by a mean 0.016 eV in r²SCAN+rVV10 (1.4% of their mean size), by 0.009 eV or less in HSE06-D3(BJ) and RPBE (under 1%), and by 0.031 eV in rev-vdW-DF2 (3%). In the 38 quickest of 64 cases that were repeated whole, r²SCAN+rVV10's values differed by a median 0.013 eV (1%). But three of those searches ended with another path or site, and had values up to fourfold, or 1.5 eV, apart. RPBE has no dispersion term, so can put a state that dispersion binds, as it does a large adsorbed molecule, far too high. The methods' agreement is therefore also counted without it."], "members": [{"member": "Br", "note": "Its own record lists a doubt. Its largest rise ends at a product far above its lowest.", "r²SCAN+rVV10": -2.5, "HSE06-D3(BJ)": -2.74, "rev-vdW-DF2": -2.23, "RPBE": -1.21}, {"member": "Cl", "note": "Its own record lists a doubt. Its largest rise ends at a product far above its lowest.", "r²SCAN+rVV10": -2.22, "HSE06-D3(BJ)": -2.4, "rev-vdW-DF2": -1.96, "RPBE": -1.02}, {"member": "H (monomer)", "note": "Its own record lists a doubt.", "r²SCAN+rVV10": -2.21, "HSE06-D3(BJ)": -2.23, "rev-vdW-DF2": -2.19, "RPBE": -1.76}], "agreement": {"margin": 0.03, "all methods but RPBE": {"on_each_member's_sign": {"agree": 3, "disagree": 0}, "on_each_pair's_order": {"agree": 2, "disagree": 1}}, "all methods": {"on_each_member's_sign": {"agree": 3, "disagree": 0}, "on_each_pair's_order": {"agree": 1, "disagree": 2}}, "HSE06-D3(BJ) against r²SCAN+rVV10": {"on_each_member's_sign": {"agree": 3, "disagree": 0}, "on_each_pair's_order": {"agree": 2, "disagree": 0, "too_close_to_tell": 1}, "mean_difference": -0.147, "mean_absolute_difference_as_percent_of_the_mean_size": 6.3, "mean_absolute_difference_in_changes_between_members_as_percent_of_their_mean_size": 75.9}, "rev-vdW-DF2 against r²SCAN+rVV10": {"on_each_member's_sign": {"agree": 3, "disagree": 0}, "on_each_pair's_order": {"agree": 2, "disagree": 0, "too_close_to_tell": 1}, "mean_difference": 0.183, "mean_absolute_difference_as_percent_of_the_mean_size": 7.9, "mean_absolute_difference_in_changes_between_members_as_percent_of_their_mean_size": 86.2}, "RPBE against r²SCAN+rVV10": {"on_each_member's_sign": {"agree": 3, "disagree": 0}, "on_each_pair's_order": {"agree": 1, "disagree": 1, "too_close_to_tell": 1}, "mean_difference": 0.98, "mean_absolute_difference_as_percent_of_the_mean_size": 42.4, "mean_absolute_difference_in_changes_between_members_as_percent_of_their_mean_size": 289.7}}}, {"quantity": "the adsorption energy, in eV", "methods_and_checks": ["Plane-wave PAW DFT on slabs in VASP 6.6.1, with no zero-point terms. A learned potential proposed the structures, r²SCAN+rVV10 converged them, and any other method is a single point on those. This sort of step missed our check against measurements. Against 4 measured apparent activation energies, of silanes with silica's OH and of water with Al–CH₃, with zero-point terms added, r²SCAN+rVV10 was off by 0.27 eV on average (31% of their mean size), and too low in 2. On the same structures the error was 0.26 eV (30%) in HSE06-D3(BJ), 0.28 eV (33%) in rev-vdW-DF2, 0.48 eV (56%) in RPBE. Of 5 differences over 0.3 eV between those cases, r²SCAN+rVV10 had the right sign in 3, and was off by 0.45 eV (55%) on average. One reference was measured in supercritical CO₂, and one is our slope through two measured rates. No barrier of a metal precursor, or on a nitride, was checked. As a rough test of energies, one molecule's ligand exchanges in r²SCAN+rVV10 released this share of a whole cycle's measured heat, which includes the film's condensation: 72% for Al₂O₃. These checks, and any counts of repeated searches, are from calculations in our DFT code, another code. On our DFT code's structures for 81 cases, VASP's barriers and energies differed from that code's by a mean 0.016 eV in r²SCAN+rVV10 (1.4% of their mean size), by 0.009 eV or less in HSE06-D3(BJ) and RPBE (under 1%), and by 0.031 eV in rev-vdW-DF2 (3%). In the 38 quickest of 64 cases that were repeated whole, r²SCAN+rVV10's values differed by a median 0.013 eV (1%). But three of those searches ended with another path or site, and had values up to fourfold, or 1.5 eV, apart. RPBE has no dispersion term, so can put a state that dispersion binds, as it does a large adsorbed molecule, far too high. The methods' agreement is therefore also counted without it."], "members": [{"member": "Cl", "note": "Its own record lists a doubt. In its adsorbed state a bond of the surface's own has already changed. Its largest rise ends at a product far above its lowest.", "r²SCAN+rVV10": -2.37, "HSE06-D3(BJ)": -2.48, "rev-vdW-DF2": -2.11, "RPBE": -0.84}, {"member": "H (monomer)", "note": "Its own record lists a doubt.", "r²SCAN+rVV10": -2.03, "HSE06-D3(BJ)": -2.11, "rev-vdW-DF2": -1.88, "RPBE": -1.22}], "agreement": {"margin": 0.03, "all methods but RPBE": {"on_each_member's_sign": {"agree": 2, "disagree": 0}, "on_each_pair's_order": {"agree": 1, "disagree": 0}}, "all methods": {"on_each_member's_sign": {"agree": 2, "disagree": 0}, "on_each_pair's_order": {"agree": 0, "disagree": 1}}, "HSE06-D3(BJ) against r²SCAN+rVV10": {"on_each_member's_sign": {"agree": 2, "disagree": 0}, "on_each_pair's_order": {"agree": 1, "disagree": 0}, "mean_difference": -0.095, "mean_absolute_difference_as_percent_of_the_mean_size": 4.3, "mean_absolute_difference_in_changes_between_members_as_percent_of_their_mean_size": 8.8}, "rev-vdW-DF2 against r²SCAN+rVV10": {"on_each_member's_sign": {"agree": 2, "disagree": 0}, "on_each_pair's_order": {"agree": 1, "disagree": 0}, "mean_difference": 0.205, "mean_absolute_difference_as_percent_of_the_mean_size": 9.3, "mean_absolute_difference_in_changes_between_members_as_percent_of_their_mean_size": 32.4}, "RPBE against r²SCAN+rVV10": {"on_each_member's_sign": {"agree": 2, "disagree": 0}, "on_each_pair's_order": {"agree": 0, "disagree": 1}, "mean_difference": 1.17, "mean_absolute_difference_as_percent_of_the_mean_size": 53.2, "mean_absolute_difference_in_changes_between_members_as_percent_of_their_mean_size": 211.8}}}]}